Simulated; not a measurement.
{"formula": "BaCO3", "space_group": "R3m", "property": "Seebeck coefficient against doping and temperature", "of": {"carriers": "holes"}, "method": {"name": "Boltzmann equation at a constant relaxation time, on HSE06's bands with spin–orbit coupling, as our own script fitted them to its levels and r²SCAN's", "program": "The DFT code and BoltzTraP2 26.3.1", "known_error": "In our only tests with gaps over 1 eV in r²SCAN, on three oxides and TiCoSb, whose gaps reach 2.2 eV, it fell short of all 14 measured coefficients, typically by a third."}, "notes": ["BoltzTraP2 interpolated the bands from 117 k-points that symmetry leaves distinct, and misses further points near the edges by about 1 meV.", "Each mass is that of one parabolic band with as many holes and the same conductivity or Seebeck coefficient.", "The values without an axis are for grains of all orientations side by side.", "While one sign of carrier conducts, the coefficient depends on how the relaxation time changes with energy, and not on its length. The second set of values has scattering in proportion to the density of states, which in doped crystals missed measurements by more, nearly always falling short, and sometimes had the wrong sign.", "Doping only moves the Fermi level in the static crystal's bands, which is crude at 10²¹ per cm³. Phonon drag and polarons are left out, and whether the crystal can be so doped or so heated isn't calculated.", "The remaining notes are on the crystal's structure and ground state.", "A real form can lie above another if it is made at high pressure or temperature. DFT can also misrank two forms, as r²SCAN puts rutile above anatase, and hcp Co above bcc.", "The gap in r²SCAN is typically 20 to 30% too narrow, by our tests."], "caution": "Some of these results are doubtful; see the notes after them.", "structure": {"cell": {"a": 5.359, "c": 9.034}, "sites": [["Ba", "3a", 0, 0, 0], ["C", "3a", 0, 0, 0.4413], ["O", "9b", 0.1388, 0.8612, 0.4384]], "relaxed_in": "r²SCAN", "starting_structure": "a calculated one from the Materials Project"}, "values": {"net_doping_per_cm3": [1e+18, 1e+19, 1e+20, 1e+21], "seebeck_coefficient_microvolt_per_K": {"300 K": [642, 445, 252, 95], "600 K": [738, 540, 344, 162], "900 K": [789, 591, 393, 203]}, "seebeck_coefficient_with_scattering_by_density_of_states_microvolt_per_K": {"300 K": [587, 390, 201, 55], "600 K": [678, 480, 284, 107], "900 K": [729, 531, 334, 147]}, "seebeck_coefficient_by_axis_microvolt_per_K": {"a": {"300 K": [643, 445, 252, 95], "600 K": [739, 541, 344, 163], "900 K": [790, 591, 394, 203]}, "c": {"300 K": [639, 441, 248, 88], "600 K": [730, 532, 336, 155], "900 K": [786, 588, 391, 203]}}, "conductivity_over_relaxation_time_1e18_per_ohm_m_s": {"300 K": [0.011, 0.1, 1.0, 9.9], "600 K": [0.0098, 0.098, 0.97, 9.3], "900 K": [0.0089, 0.088, 0.88, 8.4]}, "conductivity_over_relaxation_time_by_axis_1e18_per_ohm_m_s": {"a": {"300 K": [0.014, 0.14, 1.4, 13], "600 K": [0.013, 0.13, 1.3, 13], "900 K": [0.012, 0.12, 1.2, 11]}, "c": {"300 K": [0.0033, 0.033, 0.32, 2.9], "600 K": [0.0029, 0.029, 0.29, 2.6], "900 K": [0.0025, 0.025, 0.25, 2.4]}}, "fermi_level_below_the_valence_band_top_eV": {"300 K": [-0.13, -0.07, 0.0, 0.1], "600 K": [-0.31, -0.19, -0.07, 0.08], "900 K": [-0.52, -0.35, -0.16, 0.04]}, "conductivity_mass_in_electron_masses": {"300 K": [2.7, 2.7, 2.7, 2.9], "600 K": [2.9, 2.9, 2.9, 3.0], "900 K": [3.2, 3.2, 3.2, 3.4]}, "seebeck_mass_in_electron_masses": {"300 K": [3.2, 3.2, 3.2, 3.4], "600 K": [3.3, 3.3, 3.3, 3.4], "900 K": [3.3, 3.3, 3.3, 3.3]}, "highest_power_factor_over_relaxation_time_1e10_W_per_m_K2_s": {"300 K": 9.1, "600 K": 24, "900 K": 34}, "doping_at_that_power_factor_per_cm3": {"300 K": 5e+20, "600 K": 1e+21, "900 K": 1e+21}, "seebeck_coefficient_at_that_power_factor_microvolt_per_K": {"300 K": 128, "600 K": 162, "900 K": 203}, "gap_of_these_bands_eV": 6.42}, "ground_state": {"method": "r²SCAN", "program": "dft", "energy_above_hull_meV_per_atom": 21, "magnetic_order": "none"}, "notes_on_the_results": {"notes": ["The bands are r²SCAN's, corrected by a fit to HSE06's own levels at 62 k-points. Near the edges the fit misses a point that is left out of it by about 1 meV, on average.", "The bands have a gap of 6.42 eV, against a gap of 5.21 eV in r²SCAN with spin–orbit coupling.", "Within 0.3 eV of their top, the valence bands have maxima at the zone-boundary point k = (0, 0, 1.5) (one valley). Here k is in the reciprocal axes of the conventional cell. Valleys with a barrier of under 15 meV between them count as one.", "The highest power factor is sought among the dopings of 10¹⁷ to 10²¹ per cm³ that give the coefficient the carriers' own sign, and leave the Fermi level within 0.5 eV of the gap. At 600 and 900 K it is still rising at one of those limits.", "The remaining notes are on the crystal's structure and ground state.", "The crystal lies 21 meV per atom above another structure of this formula, a measured one (COD 9013804) in space group Pnma."]}, "run_times": {"this_property": ["r²SCAN+SOC single point with band energies, 2 runs (5 atoms, 175 k-points): 11 s (bands at 14 k-points) and 20 s (bands at 58 k-points) on 4 vCPUs (AMD EPYC).", "r²SCAN+SOC single point with band energies (5 atoms, 175 k-points, bands at 99 k-points): 11 s on 16 vCPUs (AMD EPYC).", "Gaussian-process model of a hybrid's correction to the bands, 3 runs: 1 to 2 s each on 4 vCPUs (AMD EPYC), summing to 5 s.", "HSE06+SOC single point with band energies, 2 runs (5 atoms, 72 k-points, light settings): 39 s (bands at 20 k-points) and 48 s (bands at 28 k-points) on 16 vCPUs (AMD EPYC).", "BoltzTraP2, band interpolation and Boltzmann transport (5 atoms, 10 bands, 117 irreducible k-points): 8 s on 4 vCPUs (AMD EPYC).", "BoltzTraP2, band interpolation and search for valleys (5 atoms, 10 bands, 117 irreducible k-points): 3 s on 4 vCPUs (AMD EPYC).", "Together these used 29 vCPU-minutes."]}}